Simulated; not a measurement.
{"formula": "Y2Au5Al3", "space_group": "Cmc2_1", "property": "relaxed structure and formation energy", "method": {"name": "r²SCAN", "program": "our DFT code", "known_error": "On alloys and other crystals with few anions or none in our tests, it missed measured formation enthalpies by 0.05 eV per atom and volumes by 1.5% on average. Its competing phases and elements may have used any of our builds. Put on one zero, their energies agreed within 0.13 meV per atom in nine of ten, but about one magnetic run in fifty ended in another state."}, "notes": ["DFT took every step of the relaxation. No distortion of lower symmetry was looked for, except any that an order of spins or orbitals brings, so the crystal may be unstable against one.", "The values with spin–orbit coupling rest on a further run, with no atom moved. All the others leave it out. In our tests on six compounds, our DFT code and VASP differed by 0.01 eV per atom on average in the coupling's effect on the formation energy.", "The hull is built from a list of measured and predicted phases of these elements, in the same method. Most of those were relaxed by a learned potential and then loosely by DFT, which in a few left the potential's cell as it was.", "In our tests the cohesive energies of 22 transition metals missed by 0.4 eV per atom on average, and a compound carries its elements' errors in proportion.", "The states at the Fermi level are averaged over about 0.1 eV.", "A label such as Y1 counts that element's sites, in the structure's order.", "The formation energy is relative to hcp Y (ferromagnetic in r²SCAN, unlike the real metal; the moments lower that metal by about 40 meV per Y atom), fcc Au and fcc Al.", "Our list of phases has no other structure of this formula, so none was compared."], "caution": "Some of these results are doubtful; see the notes after them.", "structure": {"cell": {"a": 4.439, "b": 24.645, "c": 7.014}, "sites": [["Y", "4a", 0, 0.0185, 0], ["Y", "4a", 0, 0.3231, 0.0093], ["Au", "4a", 0, 0.1074, 0.3031], ["Au", "4a", 0, 0.1985, 0.8244], ["Au", "4a", 0, 0.2191, 0.2381], ["Au", "4a", 0, 0.3811, 0.5069], ["Au", "4a", 0, 0.4528, 0.1937], ["Al", "4a", 0, 0.1025, 0.679], ["Al", "4a", 0, 0.2763, 0.539], ["Al", "4a", 0, 0.4452, 0.8104]], "relaxed_in": "r²SCAN", "before_relaxation": {"source": "a calculated one from the Alexandria database", "space_group": "Cmc2_1", "cell": {"a": 4.488, "b": 24.808, "c": 7.054}, "sites": [["Y", "4a", 0, 0.0182, 0], ["Y", "4a", 0, 0.3232, 0.0067], ["Au", "4a", 0, 0.1055, 0.3068], ["Au", "4a", 0, 0.1997, 0.8176], ["Au", "4a", 0, 0.217, 0.233], ["Au", "4a", 0, 0.3807, 0.5076], ["Au", "4a", 0, 0.4523, 0.1924], ["Al", "4a", 0, 0.103, 0.6829], ["Al", "4a", 0, 0.2754, 0.5329], ["Al", "4a", 0, 0.4463, 0.8085]]}}, "values": {"formation_energy_eV_per_atom": -0.707, "energy_above_hull_meV_per_atom": 59, "cohesive_energy_eV_per_atom": 4.32, "band_gap_eV": 0.0, "states_at_fermi_level_per_eV_per_atom": 0.41, "unenhanced_sommerfeld_coefficient_mJ_per_K2_per_mol_of_atoms": 0.96, "density_g_per_cm3": 10.76, "volume_Å3_per_atom": 19.18, "magnetic_order": "none", "formation_energy_with_spin_orbit_eV_per_atom": -0.735, "band_gap_with_spin_orbit_eV": 0.0, "states_at_fermi_level_with_spin_orbit_per_eV_per_atom": 0.4, "dimensions_of_bonding": 3, "is_polar": true, "nearest_neighbours_Å": {"Au–Al": 2.54, "Y–Au": 3.02}, "neighbours": {"Y1": "8 Au at 3.05 to 3.40 Å, 6 Al at 3.06 to 3.24 Å and 2 Y at 3.62 Å", "Y2": "11 Au at 3.02 to 3.80 Å and 6 Al at 3.12 to 3.49 Å", "Au1": "3 Al (2 at 2.57 and 1 at 2.64 Å), 3 Au (1 at 2.79 and 2 at 3.05 Å) and 4 Y (1 at 3.05, 2 at 3.16 and 1 at 3.40 Å)", "Au2": "4 Al (1 at 2.58, 2 at 2.75 and 1 at 2.77 Å), 5 Au (1 at 2.95, 2 at 3.07 and 2 at 3.23 Å) and 3 Y (2 at 3.18 and 1 at 3.33 Å)", "Au3": "3 Al (1 at 2.54 and 2 at 2.63 Å), 4 Au (1 at 2.79, 1 at 2.95 and 2 at 3.07 Å) and 3 Y (1 at 3.02 and 2 at 3.10 Å)", "Au4": "4 Al (1 at 2.59, 1 at 2.65 and 2 at 3.22 Å), 5 Au (1 at 2.82, 2 at 3.05 and 2 at 3.23 Å) and 4 Y (2 at 3.33, 1 at 3.77 and 1 at 3.80 Å) [2 more Au at 3.69 Å]", "Au5": "4 Al (2 at 2.61, 1 at 2.65 and 1 at 2.69 Å), 1 Au at 2.82 Å and 5 Y (2 at 3.07, 2 at 3.17 and 1 at 3.45 Å)", "Al1": "6 Au (4 at 2.58 to 2.64 and 2 at 3.22 Å) and 4 Y (1 at 3.06, 2 at 3.12 and 1 at 3.23 Å)", "Al2": "7 Au at 2.54 to 2.77 Å and 3 Y (2 at 3.31 and 1 at 3.49 Å)", "Al3": "5 Au (2 at 2.57, 2 at 2.65 and 1 at 2.69 Å) and 5 Y (2 at 3.16, 2 at 3.24 and 1 at 3.32 Å)"}, "shortest_distances_of_other_pairs_Å": {"Al–Al": 3.6}, "lowest_mixture_of_other_formulas": [{"formula": "Y2Au6Al3", "space_group": "R-3c", "share_of_atoms": 0.55, "formation_energy_eV_per_atom": -0.73, "structure_is_by_analogy": true}, {"formula": "YAu2Al2", "space_group": "P4/nmm", "share_of_atoms": 0.375, "formation_energy_eV_per_atom": -0.786, "structure_is_by_analogy": true}, {"formula": "YAu2", "space_group": "I4/mmm", "share_of_atoms": 0.075, "formation_energy_eV_per_atom": -0.919, "structure_is_from": "the Materials Project"}], "energy_above_that_mixture_meV_per_atom": 59, "lower_form_from_a_second_start": {"space_group": "Cmc2_1", "cell": {"a": 4.436, "b": 24.185, "c": 7.19}, "sites": [["Y", "4a", 0, 0.0216, 0.0903], ["Y", "4a", 0, 0.3198, 0], ["Au", "4a", 0, 0.1035, 0.3839], ["Au", "4a", 0, 0.2133, 0.7684], ["Au", "4a", 0, 0.2065, 0.1914], ["Au", "4a", 0, 0.3827, 0.6091], ["Au", "4a", 0, 0.4491, 0.2843], ["Al", "4a", 0, 0.1071, 0.7531], ["Al", "4a", 0, 0.2825, 0.4744], ["Al", "4a", 0, 0.4502, 0.9145]]}}, "notes_on_the_results": {"notes": ["Started from a learned potential's guess instead, DFT relaxes the crystal into another form, with space group Cmc2_1 and 19.28 Å³ per atom, which is 6 meV per atom lower, and which the energy above the hull doesn't count.", "Neighbours in that form: Y1 has 8 Au at 2.90 to 3.37 Å and 6 Al at 3.08 to 3.32 Å. Y2 has 9 Au at 3.01 to 3.20 Å and 6 Al at 3.21 to 3.53 Å. Au1 has 3 Al (2 at 2.58 and 1 at 2.66 Å), 3 Au (1 at 2.85 and 2 at 2.99 Å) and 4 Y (1 at 2.90, 2 at 3.01 and 1 at 3.37 Å). Au2 has 4 Al (1 at 2.57, 2 at 2.67 and 1 at 2.70 Å), 3 Au (2 at 3.00 and 1 at 3.05 Å) and 3 Y (2 at 3.05 and 1 at 3.07 Å). Au3 has 3 Al (2 at 2.72 and 1 at 2.74 Å), 6 Au at 2.85 to 3.15 Å and 3 Y (1 at 3.07 and 2 at 3.20 Å). Au4 has 2 Al at 2.61 and 2.74 Å, 5 Au (1 at 2.83, 2 at 2.99 and 2 at 3.15 Å) and 3 Y (1 at 3.20 and 2 at 3.21 Å). Au5 has 4 Al (3 at 2.61 and 1 at 2.66 Å), 1 Au at 2.83 Å and 4 Y (2 at 3.15 and 2 at 3.20 Å). Al1 has 4 Au (1 at 2.57, 2 at 2.61 and 1 at 2.66 Å) and 4 Y (1 at 3.19, 1 at 3.32 and 2 at 3.37 Å). Al2 has 7 Au at 2.61 to 2.74 Å and 3 Y (2 at 3.33 and 1 at 3.53 Å). Al3 has 5 Au at 2.58 to 2.74 Å and 5 Y (2 at 3.08, 1 at 3.21 and 2 at 3.29 Å). The shortest Al–Al distance is 3.57 Å and Y–Y 3.74 Å.", "The other values and the later notes are of the crystal, and not of that form.", "No lower state came from starting with parallel or opposed spins."]}, "run_times": {"relaxation_and_ground_state": ["The learned potential PET-MAD, first guess at the structure, which DFT may not use (20 atoms): 12 s on 4 vCPUs (Intel Xeon).", "Our DFT code, r²SCAN single point, 3 runs (20 atoms): from 39 s to 55 s (both of those: 36 k-points, spin-polarised) on 4 vCPUs (Intel Xeon), summing to 2.2 min.", "Our DFT code, r²SCAN single point, 23 runs: from 6 s (20 atoms, 144 k-points, light settings) to 2.6 min (40 atoms, 96 k-points, spin-polarised, light settings) on 16 vCPUs, summing to 13 min.", "Our DFT code, r²SCAN relaxation, 3 runs (20 atoms): from 7 s (40 k-points, 4 steps) to 24 s (120 k-points, 8 steps) on 16 vCPUs (AMD EPYC), summing to 48 s.", "Our DFT code, r²SCAN single point with band energies (20 atoms, 120 k-points, bands at 123 k-points): 51 s on 16 vCPUs (Intel Xeon).", "Our DFT code, r²SCAN single point with density of states (20 atoms, 80 k-points, 640-point k-mesh for the density of states): 38 s on 16 vCPUs (Intel Xeon).", "Our DFT code, r²SCAN+SOC single point with density of states (20 atoms, 80 k-points, 640-point k-mesh for the density of states): 70 s on 16 vCPUs (AMD EPYC).", "Together these used 4.6 vCPU-hours."]}}